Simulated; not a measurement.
{"material": "amorphous Al₅₇Bi₄₃ oxide", "nominal_atomic_percent": {"Al": 22.8, "Bi": 17.2, "O": 60.0}, "how_its_cells_were_made": "The learned potential PET-MAD-S 1.6 cooled 6 melts of about 100 atoms (starting temperature 3400 to 4100 K) at 75 to 90 K/ps, with its pressure corrected to DFT's, to 45% of their starting temperature, and then to 300 K in a few ps. VASP, in r²SCAN+rVV10 without spin, then relaxed each glass's atoms and volume at 0 K. Springs kept the hot anions from pairing. So fast a quench leaves more disorder than a real glass has, and the composition may really crystallise or unmix.", "cell": "Number 1 of 6. One cell's values scatter about the glass's.", "atoms_in_the_cell": {"Al": 23, "Bi": 17, "O": 60}, "structure": {"method": "A learned potential's quench, last relaxed in r²SCAN+rVV10 by our DFT code.", "cubic_cell_side_angstrom": 11.182, "positions_angstrom": {"Al": [[9.3, 5.73, 5.51], [3.59, 0.41, 1.99], [7.11, 1.08, 7.57], [10.87, 3.79, 1.63], [3.21, 5.75, 11.15], [3.47, 2.69, 4.14], [8.76, 9.51, 6.72], [7.2, 7.92, 4.6], [7.92, 1.06, 10.55], [6.66, 7.71, 7.71], [6.01, 9.85, 9.85], [2.54, 3.15, 1.34], [4.34, 7.31, 5.65], [5.0, 6.92, 2.8], [4.26, 5.69, 7.95], [4.59, 10.04, 7.18], [10.42, 0.28, 6.5], [2.36, 3.47, 6.94], [1.72, 0.32, 7.79], [8.6, 1.55, 2.23], [8.6, 2.57, 5.12], [6.85, 3.64, 9.47], [8.77, 5.96, 8.64]], "Bi": [[6.05, 4.23, 6.11], [2.83, 9.52, 10.27], [10.22, 9.19, 3.39], [10.12, 9.99, 9.51], [11.13, 7.08, 0.01], [8.36, 5.36, 2.63], [3.69, 1.68, 9.77], [10.42, 3.34, 9.49], [6.49, 9.49, 1.79], [0.29, 11.12, 1.14], [0.75, 1.48, 4.26], [1.32, 5.83, 4.01], [0.87, 6.63, 7.53], [2.79, 9.14, 3.65], [6.12, 6.51, 11.03], [5.72, 3.01, 1.69], [6.03, 0.49, 4.57]], "O": [[2.13, 3.08, 5.22], [2.99, 10.25, 7.87], [0.92, 7.9, 3.64], [11.01, 6.06, 5.65], [0.67, 10.6, 3.25], [5.9, 4.41, 8.27], [8.61, 6.86, 4.31], [6.49, 4.54, 2.92], [0.95, 2.6, 1.79], [4.14, 6.13, 9.67], [9.56, 8.7, 8.02], [5.59, 0.33, 7.1], [7.78, 1.64, 3.83], [7.37, 1.52, 0.98], [5.68, 9.1, 8.28], [11.09, 5.3, 2.53], [2.92, 1.1, 3.51], [5.57, 8.56, 10.96], [1.06, 0.35, 6.02], [7.45, 8.45, 6.3], [3.08, 6.73, 6.86], [5.48, 6.64, 7.0], [3.93, 4.26, 6.87], [4.43, 6.11, 1.26], [8.42, 5.73, 6.96], [7.51, 7.1, 9.1], [4.71, 10.99, 10.18], [10.04, 1.81, 5.7], [7.56, 10.57, 10.15], [8.5, 0.01, 7.26], [10.46, 6.12, 9.07], [9.38, 3.11, 2.2], [6.76, 7.21, 2.03], [7.39, 2.43, 6.43], [11.13, 0.07, 8.13], [6.11, 3.91, 11.02], [2.71, 4.1, 11.11], [9.96, 10.01, 5.54], [2.63, 10.26, 1.35], [8.47, 4.36, 9.42], [2.38, 1.97, 7.86], [0.68, 8.73, 9.81], [7.06, 1.88, 9.18], [3.42, 3.75, 2.75], [3.44, 7.02, 4.0], [2.01, 0.34, 9.86], [5.77, 6.91, 4.49], [8.83, 4.26, 4.65], [5.07, 2.45, 4.78], [4.41, 9.1, 5.69], [1.29, 4.6, 7.74], [1.96, 6.93, 0.22], [7.29, 9.47, 3.81], [10.79, 9.08, 1.17], [3.48, 1.72, 0.83], [9.58, 0.13, 2.2], [9.59, 1.58, 10.44], [4.67, 8.68, 2.51], [10.76, 4.39, 0.01], [5.25, 0.2, 2.54]]}}, "density": {"method": "The volume that VASP's r²SCAN+rVV10 gave after the learned potential's quench.", "known_error": "It was 4% from the measured density (root mean square) in 45 oxide glasses and dense films.", "g_per_cm3": 6.1}, "thermal_conductivity": {"method": "Calculated by the harmonic theory of Allen and Feldman, in r²SCAN+rVV10 without spin, by our plane-wave PAW DFT code. That relaxed the cell's atoms again at its volume, to 0.003 eV/Å, and found its force constants by perturbation theory, at 500 eV and Γ. They were interpolated to 4×4×4 wavevectors, with the long-ranged forces of the Born charges. A mode's diffusivity sums its couplings to the others by the heat flux, and we gave that sum's delta function a Gaussian's standard deviation of 1.2 meV, which is four spacings of the lower half of the modes. The modes have Bose–Einstein statistics, and the structure is frozen at every temperature. Anharmonicity, the long free paths of sound waves, any electrons' heat and a film's interfaces are left out.", "known_error": "It usually reads low, and it failed its check on films. For about 55 bulk oxide glasses at room temperature, it gave a median 0.8 of the measured value, and 0.65 to 1.1 for eight in ten. About a quarter of those were measured as diffusivities, which we multiplied by our own heat capacities. For 19 oxide and nitride films the median was 0.8 too, but that range was 0.5 to 1.6, and it predicted the changes between one laboratory's films no better than assuming none. In–Zn and In–Ga–Zn oxides read 0.45 to 0.75, and no oxide of Hf or Zr could be checked. Other temperatures are nearly unchecked, and the cold values can be much lower still, as Si₃N₄'s was at 100 K.", "at_300_k_w_per_m_k": 0.711, "along_x_y_and_z_at_300_k_w_per_m_k": [0.668, 0.721, 0.744], "by_temperature_w_per_m_k": {"100 K": 0.33, "150 K": 0.476, "200 K": 0.582, "250 K": 0.658, "300 K": 0.711, "400 K": 0.778, "500 K": 0.816, "600 K": 0.839}}, "dielectric_response": {"method": "Perturbation theory in r²SCAN+rVV10 by our DFT code, on a shifted 2×2×2 mesh, with the ions' part from the harmonic modes at Γ. One soft mode can dominate that part in a cell.", "known_error": "These weren't themselves checked against measurements. In 356 oxide cells both constants were a median 2% above those of a method in VASP, whose static constant erred by about 25% against measured oxides. That one was 1.6 to 1.8 times too high for five of nine films with much La or Zr, and only 0.4 to 0.6 of the four highest measured constants, those of Nb₂O₅, SrTa₂O₆, LaLuO₃ and a bismuth borate.", "electronic_dielectric_constant": 3.96, "static_dielectric_constant": 21.3, "mean_born_charges_e": {"Al": 2.83, "Bi": 3.88, "O": -2.19}}, "run_times": ["r²SCAN+rVV10 relaxation, perturbation theory with a field and Allen–Feldman sums in our DFT code (100 atoms): 529 s on 16 vCPUs (AMD EPYC)."]}